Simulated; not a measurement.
{"formula": "LuNbO4", "space_group": "C2/c", "property": "Bader charges", "method": {"name": "r²SCAN, with Bader's analysis of the density", "program": "our DFT code", "known_error": "In our tests on over 100 crystals, our DFT code's and VASP's mean charges of an element differed by 0.01 e in the median, and by about 0.3 e at most, in perchlorates, where our DFT code's match a calculation with all the electrons."}, "notes": ["Sites are numbered by element in the order of the structure's list, and are given only where an element's atoms differ by 0.05 e or more.", "A Bader charge is not an oxidation state: in a salt it's usually smaller, and in an alloy it also counts how the atoms share the space.", "Our own script averages the atoms' charges, and gives any maximum of the density on a bond between two like atoms of a non-metal or metalloid to those atoms.", "The remaining notes are on the crystal's structure and ground state.", "In a wide-gap oxide of Ti, V, Nb, Ta, Mo or W, the gap in r²SCAN is typically 0 to 15% below the measured edge of absorption, by our tests."], "structure": {"cell": {"a": 7.015, "b": 10.833, "c": 5.054, "beta": 132.18}, "sites": [["Lu", "4e", 0, 0.1282, 0.25], ["Nb", "4e", 0, 0.6098, 0.25], ["O", "8f", 0.1652, 0.2881, 0.6631], ["O", "8f", 0.2498, 0.0324, 0.7931]], "relaxed_in": "r²SCAN", "starting_structure": "a calculated one from the Materials Project"}, "values": {"mean_charges_e": {"Lu": 2.28, "Nb": 2.81, "O": -1.27}, "charges_of_unlike_sites_e": {"O1": -1.25, "O2": -1.3}, "mean_basin_volumes_Å3": {"Lu": 11.3, "Nb": 9.5, "O": 12.6}}, "ground_state": {"method": "r²SCAN", "program": "our DFT code", "energy_above_hull_meV_per_atom": 0, "magnetic_order": "none"}, "run_times": {"this_property": ["Our DFT code, r²SCAN single point with Bader charges (12 atoms, 288 k-points): 23 s on 4 vCPUs (Intel Xeon)."]}}